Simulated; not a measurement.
{"formula": "Ba2Mg6Sn3", "space_group": "P-62m", "property": "Bader charges", "method": {"name": "r²SCAN, with Bader's analysis of the density", "program": "our DFT code", "known_error": "In our tests on over 100 crystals, our DFT code's and VASP's mean charges of an element differed by 0.01 e in the median, and by about 0.3 e at most, in perchlorates, where our DFT code's match a calculation with all the electrons."}, "notes": ["Sites are numbered by element in the order of the structure's list, and are given only where an element's atoms differ by 0.05 e or more.", "A Bader charge is not an oxidation state: in a salt it's usually smaller, and in an alloy it also counts how the atoms share the space.", "Our own script averages the atoms' charges, and gives any maximum of the density on a bond between two like atoms of a non-metal or metalloid to those atoms.", "Electrons between the atoms, as in an electride, count as an atom's unless the density has a maximum there.", "The values leave out spin–orbit coupling."], "values": {"mean_charges_e": {"Ba": 1.22, "Mg": 1.18, "Sn": -2.78}, "charges_of_unlike_sites_e": {"Mg1": 1.05, "Mg2": 1.3}, "mean_basin_volumes_Å3": {"Ba": 30.5, "Mg": 12.4, "Sn": 59.1}, "electrons_outside_the_atoms_per_formula_unit": 1.17}, "structure": {"cell": {"a": 8.84, "c": 4.839}, "sites": [["Ba", "2c", "1/3", "2/3", 0], ["Mg", "3f", 0.1952, 0, 0], ["Mg", "3g", 0.7102, 0, 0.5], ["Sn", "3g", 0.3708, 0, 0.5]], "relaxed_in": "r²SCAN", "starting_structure": "a calculated one from the Alexandria database"}, "ground_state": {"method": "r²SCAN", "program": "our DFT code", "energy_above_hull_meV_per_atom": 28, "magnetic_order": "none"}, "notes_on_the_results": {"notes": ["The density has maxima away from the nuclei, whose 1.17 electrons per formula unit belong to no atom.", "The basins leave out 5% of the cell, where the density is under 0.001 electrons per bohr³ or belongs to no atom."]}, "run_times": {"this_property": ["Our DFT code, r²SCAN single point with Bader charges (11 atoms, 360 k-points): 47 s on 4 vCPUs (AMD EPYC)."]}}